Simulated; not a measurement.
{"formula": "WPO5", "space_group": "P2_12_12_1", "property": "Bader charges", "method": {"name": "r²SCAN+U (U = 3 eV on W), with Bader's analysis of the density", "program": "our DFT code", "known_error": "In our tests on over 100 crystals, our DFT code's and VASP's mean charges of an element differed by 0.01 e in the median, and by about 0.3 e at most, in perchlorates, where our DFT code's match a calculation with all the electrons."}, "notes": ["Sites are numbered by element in the order of the structure's list, and are given only where an element's atoms differ by 0.05 e or more.", "A Bader charge is not an oxidation state: in a salt it's usually smaller, and in an alloy it also counts how the atoms share the space.", "Our own script averages the atoms' charges, and gives any maximum of the density on a bond between two like atoms of a non-metal or metalloid to those atoms.", "The values leave out spin–orbit coupling.", "The remaining notes are on the crystal's structure and ground state.", "A real form can lie above another if it is made at high pressure or temperature. DFT can also misrank two forms, as r²SCAN puts rutile above anatase, and hcp Co above bcc.", "The gap in r²SCAN+U may be too narrow, but a U on Mo or W can also open a gap in a crystal that is really a metal.", "The magnetic orders were compared without spin–orbit coupling, which is strong on W, and can change which is lowest.", "r²SCAN+U can choose the wrong magnetic order, or give one to a crystal that really has none.", "A U can give moments to a compound with one d electron that really has none, as it does the metal SrVO₃, and VO₂, whose ions really pair.", "With a U, an order of the d orbitals can distort a crystal far more than it really does."], "caution": "The crystal's structure or ground state is in some doubt; see the notes after the results.", "structure": {"cell": {"a": 5.285, "b": 12.313, "c": 13.058}, "sites": [["W", "4a", 0.2437, 0.1003, 0.3998], ["W", "4a", 0.2467, 0.4016, 0.4044], ["P", "4a", 0.2261, 0.3684, 0.7699], ["P", "4a", 0.2326, 0.1313, 0.7698], ["O", "4a", 0.0263, 0.0784, 0.5182], ["O", "4a", 0.027, 0.4207, 0.5109], ["O", "4a", 0.0289, 0.6194, 0.7763], ["O", "4a", 0.042, 0.8795, 0.7697], ["O", "4a", 0.0561, 0.881, 0.1931], ["O", "4a", 0.0774, 0.6192, 0.1875], ["O", "4a", 0.2281, 0.5583, 0.3618], ["O", "4a", 0.2325, 0.942, 0.3624], ["O", "4a", 0.248, 0.7501, 0.3184], ["O", "4a", 0.2493, 0.2505, 0.4188]], "relaxed_in": "r²SCAN+U (U = 3 eV on W)", "starting_structure": "a measured one from the Crystallography Open Database"}, "values": {"mean_charges_e": {"W": 2.98, "P": 3.91, "O": -1.38}, "charges_of_unlike_sites_e": {"W1": 2.86, "W2": 3.1, "O1": -1.08, "O2": -1.08, "O3": -1.5, "O4": -1.5, "O5": -1.51, "O6": -1.51, "O7": -1.47, "O8": -1.47, "O9": -1.59, "O10": -1.08}, "mean_basin_volumes_Å3": {"W": 9.8, "P": 2.8, "O": 15.4}}, "ground_state": {"method": "r²SCAN+U", "program": "our DFT code", "energy_above_hull_meV_per_atom": 18, "magnetic_order": "ferromagnetic", "kind_of_order_is_decided_in_this_method": false}, "notes_on_the_results": {"notes": ["The basins leave out 16% of the cell, where the density is under 0.001 electrons per bohr³.", "The remaining notes are on the crystal's structure and ground state.", "The crystal's relaxation began in space group Pnma with 56 atoms in the primitive cell, and didn't keep that symmetry.", "The crystal lies 18 meV per atom above another structure of this formula, one from the Materials Project in space group P2_12_12_1 too but with its atoms arranged differently.", "The magnetic order is undecided, since the lowest states are too close to rank with confidence."]}, "run_times": {"this_property": ["Our DFT code, r²SCAN+U single point with Bader charges (56 atoms, 63 k-points, spin-polarised): 4.2 min on 16 vCPUs (AMD EPYC)."]}}